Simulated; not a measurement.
{"formula": "SnSe", "space_group": "Pnma", "property": "Seebeck coefficient against doping and temperature", "of": {"carriers": "electrons"}, "method": {"name": "Boltzmann equation at a constant relaxation time, on HSE06's bands with spin–orbit coupling, as our own script fitted them to its levels and r²SCAN's", "program": "The DFT code and BoltzTraP2 26.3.1", "known_error": "In our tests on 16 doped crystals with gaps under 1 eV in r²SCAN, it missed 66 measured coefficients by 20 μV/K in the median, and nine in ten by under 70. Our checks add no k-points between the lines that a note describes, so a value can occasionally be off by several times what they show, above all where many bands cross near an edge, as in a supercell."}, "notes": ["Each mass is that of one parabolic band with as many electrons and the same conductivity or Seebeck coefficient. Those are of the electrons alone, and count the undoped crystal's own among them.", "The values without an axis are for grains of all orientations side by side.", "While one sign of carrier conducts, the coefficient depends on how the relaxation time changes with energy, and not on its length. The second set of values has scattering in proportion to the density of states, which in doped crystals missed measurements by more, nearly always falling short, and sometimes had the wrong sign.", "Doping only moves the Fermi level in the static crystal's bands, which is crude at 10²¹ per cm³. Phonon drag and polarons are left out, and whether the crystal can be so doped or so heated isn't calculated."], "caution": "Some of these results are doubtful; see the notes after them.", "values": {"net_doping_per_cm3": [1e+18, 1e+19, 1e+20, 1e+21], "seebeck_coefficient_microvolt_per_K": {"300 K": [-367, -180, -80, -36], "600 K": [-489, -299, -166, -70], "900 K": [-577, -397, -231, -99]}, "seebeck_coefficient_with_scattering_by_density_of_states_microvolt_per_K": {"300 K": [-323, -138, -4, -8], "600 K": [-405, -211, -49, -21], "900 K": [-462, -272, -99, -31]}, "seebeck_coefficient_by_axis_microvolt_per_K": {"a": {"300 K": [-388, -200, -130, -41], "600 K": [-561, -371, -231, -79], "900 K": [-659, -470, -285, -110]}, "b": {"300 K": [-362, -175, -58, -32], "600 K": [-463, -271, -125, -62], "900 K": [-526, -352, -187, -89]}, "c": {"300 K": [-365, -178, -70, -30], "600 K": [-476, -284, -144, -58], "900 K": [-551, -371, -204, -85]}}, "conductivity_over_relaxation_time_1e18_per_ohm_m_s": {"300 K": [0.13, 1.3, 11, 96], "600 K": [0.12, 1.2, 11, 92], "900 K": [0.11, 1.1, 10, 86]}, "conductivity_over_relaxation_time_by_axis_1e18_per_ohm_m_s": {"a": {"300 K": [0.062, 0.64, 8.3, 160], "600 K": [0.079, 0.82, 11, 150], "900 K": [0.11, 1.1, 12, 140]}, "b": {"300 K": [0.17, 1.6, 12, 56], "600 K": [0.14, 1.4, 11, 55], "900 K": [0.11, 1.1, 9.0, 52]}, "c": {"300 K": [0.16, 1.5, 13, 76], "600 K": [0.14, 1.3, 11, 72], "900 K": [0.12, 1.1, 10, 67]}}, "undoped_seebeck_coefficient_microvolt_per_K": {"600 K": -257, "900 K": -238}, "undoped_seebeck_coefficient_with_scattering_by_density_of_states_microvolt_per_K": {"600 K": -694, "900 K": -464}, "undoped_seebeck_coefficient_by_axis_microvolt_per_K": {"a": {"600 K": -550, "900 K": -554}, "b": {"600 K": -138, "900 K": -38}, "c": {"600 K": -246, "900 K": -233}}, "undoped_conductivity_over_relaxation_time_1e18_per_ohm_m_s": {"600 K": 0.00042, "900 K": 0.021}, "undoped_conductivity_over_relaxation_time_by_axis_1e18_per_ohm_m_s": {"a": {"600 K": 0.00023, "900 K": 0.016}, "b": {"600 K": 0.00053, "900 K": 0.026}, "c": {"600 K": 0.00048, "900 K": 0.022}}, "undoped_carriers_of_each_sign_per_cm3": {"600 K": 2200000000000000.0, "900 K": 1.3e+17}, "fermi_level_above_the_conduction_band_bottom_eV": {"300 K": [-0.05, 0.03, 0.18, 0.43], "600 K": [-0.15, -0.02, 0.15, 0.42], "900 K": [-0.29, -0.11, 0.1, 0.4]}, "conductivity_mass_in_electron_masses": {"300 K": [0.22, 0.22, 0.25, 0.29], "600 K": [0.24, 0.24, 0.26, 0.31], "900 K": [0.26, 0.26, 0.27, 0.33]}, "seebeck_mass_in_electron_masses": {"300 K": [0.37, 0.37, 0.6, 1.2], "600 K": [0.48, 0.51, 0.77, 1.2], "900 K": [0.71, 0.73, 0.9, 1.2]}, "highest_power_factor_over_relaxation_time_1e10_W_per_m_K2_s": {"300 K": 19, "600 K": 53, "900 K": 92}, "doping_at_that_power_factor_per_cm3": {"300 K": 3e+20, "600 K": 5e+20, "900 K": 6e+20}, "seebeck_coefficient_at_that_power_factor_microvolt_per_K": {"300 K": -72, "600 K": -106, "900 K": -130}, "with_a_coefficient_of_at_least_100_microvolt_per_K": {"highest_power_factor_over_relaxation_time_1e10_W_per_m_K2_s": {"300 K": 4.4}, "doping_at_that_power_factor_per_cm3": {"300 K": 2e+19}, "seebeck_coefficient_at_that_power_factor_microvolt_per_K": {"300 K": -128}}, "gap_of_these_bands_eV": 1.01}, "structure": {"cell": {"a": 11.528, "b": 4.121, "c": 4.576}, "sites": [["Sn", "4c", 0.1179, 0.25, 0.1161], ["Se", "4c", 0.3536, 0.25, 0.0145]], "relaxed_in": "r²SCAN+rVV10", "starting_structure": "a calculated one from the Materials Project"}, "ground_state": {"method": "r²SCAN+rVV10", "program": "dft", "energy_above_hull_meV_per_atom": 0, "magnetic_order": "none"}, "notes_on_the_results": {"notes": ["The bands are r²SCAN's, corrected by a fit to HSE06's own levels at 38 k-points. Near the edges the fit misses a point that is left out of it by about 3 meV, on average.", "The bands have a gap of 1.01 eV, against a gap of 0.86 eV in r²SCAN with spin–orbit coupling.", "Within 0.3 eV of their bottom, the conduction bands have minima at a point near k = (0, 0.33, 0) (2 valleys), at Γ (one valley, 0.21 eV higher) and at a point near k = (0, 0.5, 0.14) (2 valleys, 0.22 eV higher). Here k is in the reciprocal axes of the conventional cell. Valleys with a barrier of under 15 meV between them count as one. Where two bands cross, the interpolation can make the crossing look like a valley.", "The sums count the calculated bands' states within 1.2 eV of the band edges, with BoltzTraP2's limit on the Fermi function's argument (fd._FD_XMAX) set to 60. For the second set, our script finds the mean squared velocity at each energy in bins of 0.005 meV, on up to eight randomly shifted k-meshes.", "BoltzTraP2 interpolated the bands from 1,167 k-points that symmetry leaves distinct, and misses further points near the edges by about 5 meV. The crystal's lattice planes lie up to 11.5 Å apart, so each k-point near a band edge was put on a line of 12 across the zone, at right angles to those planes. As a check, the sums were repeated with lines of half as many, and with a Fourier series that is smoother from one line to the next, each time with other random shifts. That changes the given tables of Seebeck coefficients and conductivities by 3% or less, with a coefficient's size taken as at least 86 μV/K and at most 500.", "The undoped crystal's own electrons and holes change the coefficient by 10 μV/K or more up to 10¹⁸ per cm³ at 900 K, and the second set's often at heavier doping and lower temperature too. Those values hang on the gap, and on giving electrons and holes the same relaxation time.", "The undoped values hang on the gap, and the coefficient above all on the assumption that electrons and holes have the same relaxation time. At 600 K they hold only for a perfect crystal, since a real one's defects can outnumber so few carriers. At 300 K so few carriers cross the gap that they aren't given.", "The highest power factor is sought among the dopings of 10¹⁷ to 10²¹ per cm³ that give the coefficient the carriers' own sign, and leave the Fermi level within 0.5 eV of the gap. At 300 K its coefficient is under 100 μV/K in size, so the carriers' own conduction of heat would leave a poor thermoelectric.", "The remaining notes are on the crystal's structure and ground state.", "At its size, the gap in r²SCAN+rVV10 is typically 20 to 40% too narrow, by our tests, and can be under half the real one."]}, "run_times": {"this_property": ["r²SCAN single point, 2 runs (8 atoms): 15 s (48 k-points) and 17 s (192 k-points) on 4 vCPUs (Intel Xeon).", "r²SCAN single point with band energies, 3 runs (8 atoms, 48 k-points): from 15 s (bands at 50 k-points) to 32 s (bands at 84 k-points) on 4 vCPUs (Intel Xeon), summing to 65 s.", "r²SCAN+SOC single point with band energies, 13 runs (8 atoms, 48 k-points): from 30 s (bands at 46 k-points) to 3.4 min (bands at 119 k-points) on 16 vCPUs, summing to 22 min.", "r²SCAN+SOC single point with band energies, 3 runs (8 atoms, 48 k-points): from 27 s (bands at 5 k-points) to 70 s (bands at 8 k-points) on 4 vCPUs, summing to 2.1 min.", "Gaussian-process model of a hybrid's correction to the bands, 3 runs: 1 to 2 s each on 4 vCPUs, summing to 5 s.", "HSE06+SOC single point with band energies, 2 runs (8 atoms, 18 k-points, light settings): 4.7 min (bands at 12 k-points) and 7.8 min (bands at 18 k-points) on 16 vCPUs (AMD EPYC).", "BoltzTraP2, band interpolation and Boltzmann transport, 3 runs (8 atoms, 8 bands): from 52 s (1,167 irreducible k-points) to 85 s (1,018 irreducible k-points) on 4 vCPUs (AMD EPYC), summing to 3.6 min.", "BoltzTraP2, band interpolation and search for valleys (8 atoms, 8 bands, 460 irreducible k-points): 33 s on 4 vCPUs (AMD EPYC).", "Together these used 9.8 vCPU-hours."]}}